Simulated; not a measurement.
{"formula": "K2SiH5F", "space_group": "I4mm", "property": "relaxed structure and formation energy", "method": {"name": "r²SCAN", "program": "dft", "known_error": "On compounds other than oxides and halides in our tests, it missed measured formation enthalpies by 0.06 eV per atom and volumes by 1.6% on average. Its competing phases and elements may have used any of our builds. Put on one zero, their energies agreed within 0.13 meV per atom in nine of ten, but about one magnetic run in fifty ended in another state."}, "notes": ["A learned potential took the relaxation's first steps, and DFT finished it. No distortion of lower symmetry was looked for, except any that an order of spins or orbitals brings, so the crystal may be unstable against one.", "The hull is built from a list of measured and predicted phases of these elements, in the same method. Most of those were relaxed by a learned potential and then loosely by DFT, which in a few left the potential's cell as it was.", "The formation energy leaves out zero-point energy, which matters with so much hydrogen.", "A label such as H1 counts that element's sites, in the structure's order.", "The formation energy is relative to bcc K, diamond Si, H₂ molecules and F₂ molecules.", "Our list of phases has no other structure of this formula, so none was compared.", "The gap in r²SCAN is typically 20 to 30% too narrow, by our tests."], "structure": {"cell": {"a": 5.488, "c": 7.984}, "sites": [["K", "4b", 0, 0.5, 0], ["Si", "2a", 0, 0, 0.2398], ["H", "2a", 0, 0, 0.042], ["H", "8c", 0.2044, 0.2044, 0.2428], ["F", "2a", 0, 0, 0.463]], "relaxed_in": "r²SCAN", "before_relaxation": {"source": "a calculated one from the Alexandria database", "space_group": "I4mm", "cell": {"a": 5.571, "c": 8.12}, "sites": [["K", "4b", 0, 0.5, 0], ["Si", "2a", 0, 0, 0.2372], ["H", "2a", 0, 0, 0.0416], ["H", "8c", 0.2025, 0.2025, 0.2412], ["F", "2a", 0, 0, 0.4616]]}}, "values": {"formation_energy_eV_per_atom": -0.786, "energy_above_hull_meV_per_atom": 0, "cohesive_energy_eV_per_atom": 2.89, "band_gap_eV": 3.32, "gap_is_direct": false, "least_direct_gap_eV": 3.69, "density_g_per_cm3": 1.8, "volume_Å3_per_atom": 13.36, "magnetic_order": "none", "dimensions_of_bonding": 3, "is_polar": true, "nearest_neighbours_Å": {"Si–H": 1.58, "Si–F": 1.78, "K–F": 2.76}, "neighbours": {"K": "2 F at 2.76 Å (F–K–F 168°) and 10 H (2 at 2.76, 4 at 2.77 and 4 at 2.85 Å) [distorted KF₂H₁₀ cuboctahedron]", "Si": "5 H (1 at 1.58 and 4 at 1.59 Å) and 1 F at 1.78 Å [SiH₅F octahedron]", "H1": "1 Si at 1.58 Å and 4 K at 2.76 Å", "H2": "1 Si at 1.59 Å and 4 K (2 at 2.77 and 2 at 2.85 Å)", "F": "1 Si at 1.78 Å and 4 K at 2.76 Å"}, "shortest_distances_of_other_pairs_Å": {"K–Si": 3.35, "K–K": 3.88}, "lowest_mixture_of_other_formulas": [{"formula": "K2SiH6", "space_group": "Fm-3m", "share_of_atoms": 0.833, "formation_energy_eV_per_atom": -0.252, "structure_is_from": "Alexandria"}, {"formula": "K2SiF6", "space_group": "P6_3mc", "share_of_atoms": 0.167, "formation_energy_eV_per_atom": -3.418, "structure_is_from": "the Materials Project"}], "energy_above_that_mixture_meV_per_atom": -6}, "notes_on_the_results": {"notes": ["No moments survive from a start with parallel spins.", "The band gap is indirect, from the zone-boundary point k = (0, 0, 1) to Γ. The least direct gap lies at Γ. Here k is in the reciprocal axes of the conventional cell."]}, "run_times": {"relaxation_and_ground_state": ["The learned potential PET-MAD, first guess at the structure, which DFT may not use (9 atoms): 14 s on 4 vCPUs (AMD EPYC).", "r²SCAN single point, 2 runs (9 atoms): 9 s (75 k-points, spin-polarised) and 9 s (7×7×7 k-mesh) on 4 vCPUs (Intel Xeon).", "r²SCAN relaxation (9 atoms, 75 k-points, 5 steps): 9 s on 4 vCPUs (Intel Xeon).", "r²SCAN single point with band energies, 2 runs (9 atoms, 75 k-points): 7 s (bands at 6 k-points) and 10 s (bands at 62 k-points) on 4 vCPUs (Intel Xeon).", "Together these used 3.9 vCPU-minutes."]}}